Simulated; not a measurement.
{"formula": "BaAsS3", "space_group": "P2_1/c", "property": "infrared spectrum", "method": {"name": "r²SCAN+rVV10, from the harmonic vibrations at Γ and the Born charges, with the response to a field in r²SCAN", "program": "dft", "known_error": "In our tests of r²SCAN on 200 measured infrared and Raman lines of 41 crystals, half of the frequencies were within 1.6% and nine in ten within 7%, soft ones worst, but no intensity was compared with a measurement."}, "notes": ["By symmetry, the optical modes are 15Ag + 15Bg, seen in Raman spectra alone; and 14Au + 13Bu, seen in infrared spectra alone.", "Only a few kinds of bond are examined in naming a mode's motion, so it may also stretch others.", "The lines are at their harmonic, transverse frequencies. Stability away from Γ wasn't calculated. Intensities are areas, averaged over directions and for a mole of the formula as it's written. A relative one has the largest as 100, and is null where symmetry forbids the line. Brackets give the direction of the field that is absorbed. Only the main shares of the kinetic energy are given.", "The remaining notes are on the crystal's structure and ground state.", "The gap in r²SCAN+rVV10 is typically 20 to 30% too narrow, by our tests."], "values": {"infrared_active_lines": 27, "strongest_line_cm-1": 429, "its_intensity_km_per_mol": 209, "total_intensity_km_per_mol": 1055, "highest_polar_longitudinal_frequency_cm-1": 460, "lines": [{"frequency_cm-1": 55, "symmetry": "Ag", "relative_intensity": null, "raman_active": true, "kinetic_energy": "Ba 71%, S 23%"}, {"frequency_cm-1": 59, "symmetry": "Bg", "relative_intensity": null, "raman_active": true, "kinetic_energy": "Ba 72%, S 19%"}, {"frequency_cm-1": 60, "symmetry": "Au (∥ b)", "relative_intensity": 0, "raman_active": false, "kinetic_energy": "Ba 45%, As 32%, S 23%"}, {"frequency_cm-1": 62, "symmetry": "Bu (⊥ b)", "relative_intensity": 4, "raman_active": false, "kinetic_energy": "As 38%, Ba 36%, S 26%", "motion": "shifts As₂S₆ groups"}, {"frequency_cm-1": 64, "symmetry": "Ag", "relative_intensity": null, "raman_active": true, "kinetic_energy": "Ba 79%"}, {"frequency_cm-1": 70, "symmetry": "Ag", "relative_intensity": null, "raman_active": true, "kinetic_energy": "Ba 90%"}, {"frequency_cm-1": 70, "symmetry": "Au (∥ b)", "relative_intensity": 0, "raman_active": false, "kinetic_energy": "Ba 77%, S 19%"}, {"frequency_cm-1": 76, "symmetry": "Bg", "relative_intensity": null, "raman_active": true, "kinetic_energy": "Ba 83%"}, {"frequency_cm-1": 86, "symmetry": "Bu (⊥ b)", "relative_intensity": 14, "raman_active": false, "kinetic_energy": "Ba 36%, S 35%, As 29%"}, {"frequency_cm-1": 87, "symmetry": "Au (∥ b)", "relative_intensity": 11, "raman_active": false, "kinetic_energy": "As 48%, Ba 28%, S 24%", "motion": "shifts As₂S₆ groups"}, {"frequency_cm-1": 88, "symmetry": "Bg", "relative_intensity": null, "raman_active": true, "kinetic_energy": "S 65%, As 22%", "motion": "turns As₂S₆ groups"}, {"frequency_cm-1": 90, "symmetry": "Bu (⊥ b)", "relative_intensity": 5, "raman_active": false, "kinetic_energy": "Ba 63%, S 23%"}, {"frequency_cm-1": 90, "symmetry": "Ag", "relative_intensity": null, "raman_active": true, "kinetic_energy": "S 62%, Ba 21%, As 17%", "motion": "turns As₂S₆ groups"}, {"frequency_cm-1": 92, "symmetry": "Au (∥ b)", "relative_intensity": 7, "raman_active": false, "kinetic_energy": "Ba 50%, S 25%, As 25%"}, {"frequency_cm-1": 99, "symmetry": "Bu (⊥ b)", "relative_intensity": 17, "raman_active": false, "kinetic_energy": "Ba 46%, As 30%, S 24%"}, {"frequency_cm-1": 101, "symmetry": "Au (∥ b)", "relative_intensity": 4, "raman_active": false, "kinetic_energy": "Ba 37%, As 36%, S 27%"}, {"frequency_cm-1": 101, "symmetry": "Bg", "relative_intensity": null, "raman_active": true, "kinetic_energy": "Ba 94%"}, {"frequency_cm-1": 113, "symmetry": "Bg", "relative_intensity": null, "raman_active": true, "kinetic_energy": "S 49%, Ba 26%, As 25%", "motion": "turns As₂S₆ groups"}, {"frequency_cm-1": 117, "symmetry": "Ag", "relative_intensity": null, "raman_active": true, "kinetic_energy": "S 52%, As 33%, Ba 16%", "motion": "turns As₂S₆ groups"}, {"frequency_cm-1": 121, "symmetry": "Au (∥ b)", "relative_intensity": 0, "raman_active": false, "kinetic_energy": "S 97%", "motion": "bends As₂S₆ groups"}, {"frequency_cm-1": 129, "symmetry": "Bu (⊥ b)", "relative_intensity": 19, "raman_active": false, "kinetic_energy": "S 79%, Ba 15%", "motion": "bends As₂S₆ groups"}, {"frequency_cm-1": 133, "symmetry": "Ag", "relative_intensity": null, "raman_active": true, "kinetic_energy": "S 83%", "motion": "turns As₂S₆ groups"}, {"frequency_cm-1": 135, "symmetry": "Bg", "relative_intensity": null, "raman_active": true, "kinetic_energy": "S 93%", "motion": "turns As₂S₆ groups"}, {"frequency_cm-1": 147, "symmetry": "Au (∥ b)", "relative_intensity": 0, "raman_active": false, "kinetic_energy": "S 84%", "motion": "bends As₂S₆ groups"}, {"frequency_cm-1": 149, "symmetry": "Bu (⊥ b)", "relative_intensity": 11, "raman_active": false, "kinetic_energy": "S 94%", "motion": "bends As₂S₆ groups"}, {"frequency_cm-1": 152, "symmetry": "Au (∥ b)", "relative_intensity": 4, "raman_active": false, "kinetic_energy": "S 96%", "motion": "bends As₂S₆ groups"}, {"frequency_cm-1": 159, "symmetry": "Bu (⊥ b)", "relative_intensity": 4, "raman_active": false, "kinetic_energy": "S 94%", "motion": "bends As₂S₆ groups"}, {"frequency_cm-1": 160, "symmetry": "Ag", "relative_intensity": null, "raman_active": true, "kinetic_energy": "S 86%", "motion": "bends As₂S₆ groups"}, {"frequency_cm-1": 160, "symmetry": "Bg", "relative_intensity": null, "raman_active": true, "kinetic_energy": "S 80%, As 18%", "motion": "bends As₂S₆ groups"}, {"frequency_cm-1": 165, "symmetry": "Ag", "relative_intensity": null, "raman_active": true, "kinetic_energy": "S 83%, As 17%", "motion": "bends As₂S₆ groups"}, {"frequency_cm-1": 172, "symmetry": "Bg", "relative_intensity": null, "raman_active": true, "kinetic_energy": "S 81%, As 18%", "motion": "bends As₂S₆ groups"}, {"frequency_cm-1": 180, "symmetry": "Bg", "relative_intensity": null, "raman_active": true, "kinetic_energy": "S 87%", "motion": "bends As₂S₆ groups"}, {"frequency_cm-1": 182, "symmetry": "Ag", "relative_intensity": null, "raman_active": true, "kinetic_energy": "S 86%", "motion": "bends As₂S₆ groups"}, {"frequency_cm-1": 186, "symmetry": "Bu (⊥ b)", "relative_intensity": 17, "raman_active": false, "kinetic_energy": "S 79%, As 21%", "motion": "bends As₂S₆ groups"}, {"frequency_cm-1": 188, "symmetry": "Au (∥ b)", "relative_intensity": 12, "raman_active": false, "kinetic_energy": "S 87%", "motion": "bends As₂S₆ groups"}, {"frequency_cm-1": 202, "symmetry": "Ag", "relative_intensity": null, "raman_active": true, "kinetic_energy": "S 80%, As 18%", "motion": "bends As₂S₆ groups"}, {"frequency_cm-1": 202, "symmetry": "Bu (⊥ b)", "relative_intensity": 54, "raman_active": false, "kinetic_energy": "S 78%, As 19%", "motion": "bends As₂S₆ groups"}, {"frequency_cm-1": 204, "symmetry": "Bg", "relative_intensity": null, "raman_active": true, "kinetic_energy": "S 82%, As 18%", "motion": "bends As₂S₆ groups"}, {"frequency_cm-1": 209, "symmetry": "Au (∥ b)", "relative_intensity": 45, "raman_active": false, "kinetic_energy": "S 74%, As 23%", "motion": "bends As₂S₆ groups"}, {"frequency_cm-1": 216, "symmetry": "Bu (⊥ b)", "relative_intensity": 18, "raman_active": false, "kinetic_energy": "S 89%", "motion": "bends As₂S₆ groups"}, {"frequency_cm-1": 221, "symmetry": "Au (∥ b)", "relative_intensity": 5, "raman_active": false, "kinetic_energy": "S 94%", "motion": "bends As₂S₆ groups"}, {"frequency_cm-1": 221, "symmetry": "Ag", "relative_intensity": null, "raman_active": true, "kinetic_energy": "S 84%", "motion": "bends As₂S₆ groups"}, {"frequency_cm-1": 231, "symmetry": "Bg", "relative_intensity": null, "raman_active": true, "kinetic_energy": "S 88%", "motion": "bends As₂S₆ groups"}, {"frequency_cm-1": 281, "symmetry": "Ag", "relative_intensity": null, "raman_active": true, "kinetic_energy": "As 65%, S 35%", "motion": "stretches As–As"}, {"frequency_cm-1": 281, "symmetry": "Bg", "relative_intensity": null, "raman_active": true, "kinetic_energy": "As 65%, S 35%", "motion": "stretches As–As"}, {"frequency_cm-1": 379, "symmetry": "Au (∥ b)", "relative_intensity": 19, "raman_active": false, "kinetic_energy": "S 94%", "motion": "stretches As–S symmetrically"}, {"frequency_cm-1": 381, "symmetry": "Bu (⊥ b)", "relative_intensity": 18, "raman_active": false, "kinetic_energy": "S 94%", "motion": "stretches As–S symmetrically"}, {"frequency_cm-1": 409, "symmetry": "Bg", "relative_intensity": null, "raman_active": true, "kinetic_energy": "S 79%, As 21%", "motion": "stretches As–S symmetrically"}, {"frequency_cm-1": 411, "symmetry": "Ag", "relative_intensity": null, "raman_active": true, "kinetic_energy": "S 78%, As 22%", "motion": "stretches As–S symmetrically"}, {"frequency_cm-1": 424, "symmetry": "Ag", "relative_intensity": null, "raman_active": true, "kinetic_energy": "S 64%, As 36%", "motion": "stretches As–S antisymmetrically"}, {"frequency_cm-1": 428, "symmetry": "Bg", "relative_intensity": null, "raman_active": true, "kinetic_energy": "S 63%, As 36%", "motion": "stretches As–S antisymmetrically"}, {"frequency_cm-1": 429, "symmetry": "Bu (⊥ b)", "relative_intensity": 100, "raman_active": false, "kinetic_energy": "S 62%, As 38%", "motion": "stretches As–S antisymmetrically"}, {"frequency_cm-1": 432, "symmetry": "Au (∥ b)", "relative_intensity": 26, "raman_active": false, "kinetic_energy": "S 63%, As 37%", "motion": "stretches As–S antisymmetrically"}, {"frequency_cm-1": 435, "symmetry": "Ag", "relative_intensity": null, "raman_active": true, "kinetic_energy": "S 63%, As 37%", "motion": "stretches As–S antisymmetrically"}, {"frequency_cm-1": 446, "symmetry": "Bu (⊥ b)", "relative_intensity": 71, "raman_active": false, "kinetic_energy": "S 61%, As 39%", "motion": "stretches As–S antisymmetrically"}, {"frequency_cm-1": 448, "symmetry": "Bg", "relative_intensity": null, "raman_active": true, "kinetic_energy": "S 62%, As 37%", "motion": "stretches As–S antisymmetrically"}, {"frequency_cm-1": 450, "symmetry": "Au (∥ b)", "relative_intensity": 22, "raman_active": false, "kinetic_energy": "S 62%, As 38%", "motion": "stretches As–S antisymmetrically"}]}, "structure": {"cell": {"a": 6.866, "b": 7.967, "c": 11.944, "beta": 123.69}, "sites": [["Ba", "4e", 0.2004, 0.1068, 0.247], ["As", "4e", 0.1303, 0.6149, 0.0685], ["S", "4e", 0.1118, 0.1971, 0.95], ["S", "4e", 0.2972, 0.6976, 0.9698], ["S", "4e", 0.3517, 0.5114, 0.2665]], "relaxed_in": "r²SCAN+rVV10", "starting_structure": "a calculated one from the Alexandria database"}, "ground_state": {"method": "r²SCAN+rVV10", "program": "dft", "energy_above_hull_meV_per_atom": 5, "magnetic_order": "none"}, "notes_on_the_results": {"notes": ["The Born charges, as means over directions and each element's atoms, are 2.63 for Ba, 2.09 for As and −1.57 for S. A line's dipole needn't follow from the mean Born charges, since their principal values run from 1.62 to 2.36 for As and from −2.31 to −1.06 for S."]}, "run_times": {"this_property": ["r²SCAN+rVV10 finite-difference Γ-point phonons with their ground state (20 atoms, 36 k-points): 3.5 min on 16 vCPUs (AMD EPYC).", "r²SCAN DFPT permittivity and Born charges with their ground state (20 atoms, 36 k-points, further k-points of its own for the field's response): 23 s on 16 vCPUs (AMD EPYC).", "Together these used 62 vCPU-minutes."]}}